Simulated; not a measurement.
{"formula": "CaCuZn3", "space_group": "Cmcm", "property": "orbital make-up of the electronic states", "method": {"name": "r²SCAN, with Löwdin's projections of the states", "program": "our DFT code", "known_error": "In our tests on 61 crystals, our DFT code and VASP agreed within 0.05 eV on a centre and 1 point on a share nine times in ten, but another choice of orbitals often changes a share by 10 to 60% of itself, and typically moves a centre by 0.1 eV, or by 0.3 for an early metal's d and 0.7 for a metal's p."}, "notes": ["Our DFT code projects the states on free atoms' orbitals, made orthogonal by Löwdin's method, and our own script averages over energy, so counts and shares are approximate.", "A shell's centre is the mean energy of the middle 80% of its filled states, over all its element's atoms, and its marks are the means around their 10% and 90% points. Its count includes its share of the bonds, so a formally empty shell has one too.", "In our tests against measurement (in arXiv:1505.05245 and arXiv:2007.11150), r²SCAN put the d states of Zn and Cd 1.6 to 3.2 eV too high.", "Energies are from the Fermi level, and states are counted down to −12 eV, or −17 for Zn 3d. A shell may have gaps between its marks, so its centre is a mean and needn't be a level. Weight in a distant band can pull a mark far out, and the centre too.", "Densities of states are of both spins, and are converged to about 5%, except beside narrow peaks and in dips. Those at the Fermi level are averaged over about 0.1 eV, so beside a steep edge they take in its tail.", "The empty d shell of Ca is projected on for the shares, and not for the counts.", "The d shell of Ca is wide enough to take in part of the neighbours' states, so its weight at the Fermi level can be too high."], "caution": "Some of these results are doubtful; see the notes after them.", "values": {"filled_shells": {"Cu 3d": {"electrons_per_atom": 9.8, "centre_eV": -3.26, "lower_mark_eV": -4.2, "upper_mark_eV": -2.4}, "Zn 3d": {"electrons_per_atom": 10.0, "centre_eV": -7.54, "lower_mark_eV": -8.0, "upper_mark_eV": -7.1}}, "states_at_the_fermi_level_per_eV_per_atom": 0.36, "mean_states_per_eV_per_atom_in_ranges_from_the_fermi_level": {"−1.5 to 0 eV": 0.37, "−0.3 to 0 eV": 0.4, "0 to 0.3 eV": 0.35, "0 to 1.5 eV": 0.34}, "shares_at_the_fermi_level_percent": {"Ca 3d": 32, "Cu 3d": 5, "Zn 3d": 1, "the rest": 63}, "states_at_the_fermi_level_per_eV_per_atom_of_its_element": {"Ca 3d": 0.57, "Cu 3d": 0.082, "Zn 3d": 0.007}}, "structure": {"cell": {"a": 5.912, "b": 11.78, "c": 4.931}, "sites": [["Ca", "4c", 0, 0.3935, 0.25], ["Cu", "4a", 0, 0, 0], ["Zn", "4c", 0, 0.8099, 0.25], ["Zn", "8g", 0.2223, 0.1482, 0.25]], "relaxed_in": "r²SCAN", "starting_structure": "a calculated one from the Alexandria database"}, "ground_state": {"method": "r²SCAN", "program": "our DFT code", "energy_above_hull_meV_per_atom": 56, "magnetic_order": "none"}, "notes_on_the_results": {"notes": ["Within 1.5 eV of the Fermi level the density of states, per eV and atom and averaged over about 0.1 eV, is highest (0.48) at −0.35 eV. Within 1.5 eV of the Fermi level it is lowest (0.27) at +0.70 eV.", "The rest of the states lies in shells that aren't named, such as most elements' outer s, or in no orbital, as between the atoms. At the Fermi level it is so large that the named shells are a poor description. Most metals' empty p shells aren't projected on, so their neighbours' counts and shares take in part of that weight."]}, "run_times": {"this_property": ["Our DFT code, r²SCAN single point with density of states, 2 runs (10 atoms, 7×7×7 k-mesh, 13×13×13 k-mesh for the density of states): 18 to 38 s each on 16 vCPUs.", "Of these, the runs added for the analysis of the shells (methods run: r²SCAN) used 4.8 vCPU-minutes.", "Of these, the runs added for the analysis of the Fermi level (methods run: r²SCAN) used 10 vCPU-minutes.", "A calculation may also rest on runs that weren't added for it."]}}